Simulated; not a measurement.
{"formula": "PbSe", "space_group": "Fm-3m", "property": "an insulator's quasiparticle gap, as photoemission measures it", "method": {"name": "G₀W₀, starting from the crystal as relaxed in r²SCAN+rVV10", "program": "dft", "settings": {"start": "r²SCAN"}, "as_run": ["G₀W₀ from r²SCAN, by the DFT code, on the structure that r²SCAN+rVV10 relaxed in the DFT code, with the screening's full dependence on frequency and without spin–orbit coupling or phonons."], "by_quantity": ["band gap, least direct gap: G₀W₀ from r²SCAN"], "in_general": "One step of many-body perturbation theory corrects a starting functional's band edges for screened exchange and correlation. Excitons, phonons and spin–orbit coupling, which usually lower absorption edges, are left out. Started from r²SCAN it averaged 0.1 eV above 24 simple solids' measured gaps, and started from HSE06 0.3, scattering by 0.2. From r²SCAN, shallow filled d levels left gaps too narrow, by 1.4 eV in CuCl and 0.5 in ZnO, probably partly because our basis is incomplete. The DFT code calculates the quasiparticle levels. Our own scripts extrapolate them in plane waves and k-points, interpolate the corrections onto the crystal's denser bands, and for heavy atoms may estimate spin–orbit coupling from its effect in r²SCAN."}, "notes": ["G₀W₀ from r²SCAN, by the DFT code, on the structure that r²SCAN+rVV10 relaxed in the DFT code, with the screening's full dependence on frequency and without spin–orbit coupling or phonons."], "values": {"band_gap_by_G₀W₀_from_r²SCAN_in_eV": 0.87, "least_direct_gap_by_G₀W₀_from_r²SCAN_in_eV": 0.87, "excess_of_the_least_direct_gap_over_the_band_gap_by_G₀W₀_from_r²SCAN_in_eV": 0}, "structure": {"cell": {"a": 6.14}, "sites": [["Pb", "4a", 0, 0, 0], ["Se", "4b", 0.5, 0.5, 0.5]], "relaxed_in": "r²SCAN+rVV10", "starting_structure": "a measured one from the Crystallography Open Database"}, "notes_on_the_results": {"notes": ["Band gap by G₀W₀: 0.87 eV, direct, at L.", "In r²SCAN without rVV10, G₀W₀'s two edge states lie 0.60 eV apart. With bare exact exchange in place of r²SCAN's exchange and correlation they would lie 3.8 eV apart, so screening takes back 3.0 eV. The quasiparticles' weights Z are 0.76 at the top and 0.78 at the bottom.", "Convergence: 343 k-points, with the screening and the empty bands cut off at 100 eV, give an unconverged 0.67 eV. Extrapolating the mesh, from 128 and 343 points, changes that by +0.04 eV. Extrapolating the basis, by runs with harder PAW files and cutoffs of up to 600 eV on a coarser mesh, changes it by +0.16 eV. The numerical error is about ±0.14 eV, mostly from carrying the basis's effect from the coarser mesh to the edge states.", "Spin–orbit coupling narrows r²SCAN's gap by 0.55 eV, and with its effect on each edge G₀W₀ would give about 0.32 eV."], "on_the_method": {"caveats": ["The numerical error is about ±0.14 eV, mostly from carrying the basis's effect from the coarser mesh to the edge states."], "uncertainty_of_the_calculation": {"band gap": "0.14 eV"}}}, "run_times": {"this_calculation": ["G₀W₀@r²SCAN quasiparticle energies with their ground state, 6 runs (2 atoms): from 2 s (2×2×2 k-mesh, 146 bands, 100 eV screening cutoff) to 3.2 min (2×2×2 k-mesh, 1,951 bands, 600 eV screening cutoff) on 4 vCPUs (Intel Xeon), summing to 6.0 min.", "r²SCAN+rVV10 single point with band energies (2 atoms, 7×7×7 k-mesh, bands at 24 k-points): 2 s on 4 vCPUs (Intel Xeon).", "r²SCAN single point, 2 runs (2 atoms): 1 s (6×6×6 k-mesh) and 2 s (9×9×9 k-mesh) on 4 vCPUs (Intel Xeon).", "r²SCAN single point with band energies, 3 runs (2 atoms): from 2 s (7×7×7 k-mesh, bands at 73 k-points) to 2 s (6×6×6 k-mesh, bands at 6 k-points) on 4 vCPUs (Intel Xeon), summing to 6 s.", "r²SCAN+SOC single point with band energies, 2 runs (2 atoms, 6×6×6 k-mesh): 4 s (bands at 6 k-points) and 10 s (with a search for the band edges over many further k-points) on 4 vCPUs (Intel Xeon).", "Together these used 25 vCPU-minutes."]}}